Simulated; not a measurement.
{"formula": "MoPd4", "space_group": "I4/m", "property": "relaxed structure and formation energy", "method": {"name": "r²SCAN", "program": "dft", "known_error": "On alloys and other crystals with few anions or none in our tests, it missed measured formation enthalpies by 0.05 eV per atom and volumes by 1.5% on average."}, "notes": ["A learned potential took the relaxation's first steps, and DFT finished it. No distortion of lower symmetry was looked for, except any that an order of spins or orbitals brings, so the crystal may be unstable against one.", "The hull is built from a list of measured and predicted phases of these elements, in the same method. Most of those were relaxed by a learned potential and then loosely by DFT, which in a few left the potential's cell as it was.", "In our tests the cohesive energies of 22 transition metals missed by 0.4 eV per atom on average, and a compound carries its elements' errors in proportion.", "The states at the Fermi level are averaged over about 0.1 eV.", "The formation energy is relative to bcc Mo and fcc Pd (ferromagnetic in r²SCAN, unlike the real metal; the moments lower it by about 10 meV per atom)."], "structure": {"cell": {"a": 6.208, "c": 3.843}, "sites": [["Mo", "2a", 0, 0, 0], ["Pd", "8h", 0.2054, 0.3979, 0]], "relaxed_in": "r²SCAN", "before_relaxation": {"source": "a calculated one from the Open Quantum Materials Database", "space_group": "I4/m", "cell": {"a": 6.241, "c": 3.875}, "sites": [["Mo", "2a", 0, 0, 0], ["Pd", "8h", 0.2052, 0.3979, 0]]}}, "values": {"formation_energy_eV_per_atom": -0.076, "energy_above_hull_meV_per_atom": 11, "cohesive_energy_eV_per_atom": 4.48, "band_gap_eV": 0.0, "states_at_fermi_level_per_eV_per_atom": 0.89, "unenhanced_sommerfeld_coefficient_mJ_per_K2_per_mol_of_atoms": 2.1, "density_g_per_cm3": 11.7, "volume_Å3_per_atom": 14.81, "magnetic_order": "none", "dimensions_of_bonding": 3, "is_polar": false, "nearest_neighbours_Å": {"Pd–Pd": 2.72, "Mo–Pd": 2.73}, "neighbours": {"Mo": "12 Pd (8 at 2.73 and 4 at 2.78 Å) [cuboctahedron]", "Pd": "9 Pd at 2.72 to 2.85 Å and 3 Mo (2 at 2.73 and 1 at 2.78 Å) [cuboctahedron]"}, "shortest_distances_of_other_pairs_Å": {"Mo–Mo": 3.84}, "lowest_mixture_of_other_formulas": [{"formula": "MoPd8", "space_group": "I4/mmm", "share_of_atoms": 0.6, "formation_energy_eV_per_atom": -0.092, "structure_is_from": "Alexandria"}, {"formula": "MoPd2", "space_group": "Immm", "share_of_atoms": 0.4, "formation_energy_eV_per_atom": -0.079, "structure_is_from": "the Materials Project"}], "energy_above_that_mixture_meV_per_atom": 11}, "notes_on_the_results": {"notes": ["Learned potentials relaxed some other structures of this formula and put them higher, and DFT didn't calculate them. The nearest is in space group R-3m, and is estimated to lie about 75 meV per atom higher.", "The relaxed crystal is itself among the listed phases, one built by analogy.", "Weak moments appear on a coarse mesh of k-points, but not on the finest."]}, "run_times": {"relaxation_and_ground_state": ["The learned potential PET-MAD, first guess at the structure, which DFT may not use (5 atoms): 14 s on 4 vCPUs (AMD EPYC).", "r²SCAN single point, 14 runs: from 7 s (5 atoms, 500 k-points, light settings) to 3.8 min (5 atoms, 1,215 k-points, spin-polarised) on 4 vCPUs, summing to 20 min.", "r²SCAN single point, 3 runs (10 atoms, spin-polarised, light settings): from 57 s to 75 s (both of those: 324 k-points) on 16 vCPUs, summing to 3.2 min.", "r²SCAN relaxation (5 atoms, 500 k-points, spin-polarised, 6 steps): 1.7 min on 16 vCPUs (Intel Xeon).", "r²SCAN single point with band energies (5 atoms, 640 k-points, bands at 411 k-points): 31 s on 4 vCPUs (Intel Xeon).", "Together these used 2.7 vCPU-hours."]}}